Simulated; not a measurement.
{"formula": "MnNiPd2", "space_group": "P4/mmm", "property": "magnetic moments under pressure", "method": {"name": "r²SCAN, from cells of slightly less and more volume with the shape and atoms relaxed, at 0 K", "program": "dft", "known_error": "In our tests of r²SCAN on three strongly magnetic metals, the net moment's fall with pressure was within 12% of the measured one in two of them, but three times too small in YFe₂, and in 29 crystals whose d ln m/d ln V was 1 or more, another meta-GGA found no magnetic order in half, and typically differed by a factor of two in the rest."}, "notes": ["The remaining notes are on the crystal's structure and ground state.", "r²SCAN can give a metal moments that are too large, or that the real one lacks, and can choose the wrong order."], "structure": {"cell": {"a": 3.865, "c": 3.672}, "sites": [["Mn", "1a", 0, 0, 0], ["Ni", "1c", 0.5, 0.5, 0], ["Pd", "2e", 0, 0.5, 0.5]], "relaxed_in": "r²SCAN", "starting_structure": "a calculated one from the Alexandria database"}, "values": {"log_moment_slope_with_log_volume": 0.25, "hydrostatic_bulk_modulus_GPa": 168}, "ground_state": {"method": "r²SCAN", "program": "dft", "energy_above_hull_meV_per_atom": 65, "magnetic_order": "ferromagnetic"}, "notes_on_the_results": {"notes": ["With 2% less and more volume (steps of 0.02 in ln V), and the shape and atoms relaxed, in the same magnetic order, the pressure changes by +3.53 and −3.18 GPa, which is a bulk modulus of 168 GPa. Each 1% of volume changes a by 0.35% and c by 0.29%.", "The integral of the spin density's size, which is 1.47 μB per atom, changes by −0.53% when squeezed and by +0.48% when stretched, so d ln m/d ln V is 0.25. The net moment changes by −0.029 and +0.027 μB per formula unit."]}, "run_times": {"this_property": ["r²SCAN relaxation in a fixed cell, 7 runs (4 atoms, 3,744 k-points, spin-polarised, 1 step): 7 to 17 s each on 16 vCPUs, summing to 77 s."]}}